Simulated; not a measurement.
{"formula": "Ta4Nb5Pd", "space_group": "P4/mmm", "property": "Bader charges", "method": {"name": "r²SCAN, with Bader's analysis of the density", "program": "our DFT code", "known_error": "In our tests on over 100 crystals, our DFT code's and VASP's mean charges of an element differed by 0.01 e in the median, and by about 0.3 e at most, in perchlorates, where our DFT code's match a calculation with all the electrons."}, "notes": ["Sites are numbered by element in the order of the structure's list, and are given only where an element's atoms differ by 0.05 e or more.", "A Bader charge is not an oxidation state: in a salt it's usually smaller, and in an alloy it also counts how the atoms share the space.", "Our own script averages the atoms' charges, and gives any maximum of the density on a bond between two like atoms of a non-metal or metalloid to those atoms.", "Electrons between the atoms, as in an electride, count as an atom's unless the density has a maximum there.", "The values leave out spin–orbit coupling."], "values": {"mean_charges_e": {"Ta": -0.07, "Nb": 0.28, "Pd": -1.16}, "charges_of_unlike_sites_e": {"Nb1": 0.08, "Nb2": 0.15, "Nb3": 0.53}, "mean_basin_volumes_Å3": {"Ta": 18.5, "Nb": 16.7, "Pd": 19.8}}, "structure": {"cell": {"a": 3.301, "c": 16.28}, "sites": [["Ta", "2g", 0, 0, 0.1005], ["Ta", "2g", 0, 0, 0.304], ["Nb", "1c", 0.5, 0.5, 0], ["Nb", "2h", 0.5, 0.5, 0.2049], ["Nb", "2h", 0.5, 0.5, 0.4012], ["Pd", "1b", 0, 0, 0.5]], "relaxed_in": "r²SCAN", "starting_structure": "a calculated one from the Alexandria database"}, "ground_state": {"method": "r²SCAN", "program": "our DFT code", "energy_above_hull_meV_per_atom": 53, "magnetic_order": "none"}, "run_times": {"this_property": ["Our DFT code, r²SCAN single point with Bader charges (10 atoms, 484 k-points): 44 s on 4 vCPUs (AMD EPYC)."]}}